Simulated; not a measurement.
{"step": "cyclo[CH(O)CH2CH2CHCHCH]* → chd* + O*", "abbreviations": {"chd": "1,3-cyclohexadiene, C6H8"}, "face": "Ru(10-15)", "about": "Part of a network of reactions for the thermal atomic layer deposition of Ru on itself. The slab was cut from the crystal at rev-vdW-DF2's lattice (a = 2.711, c = 4.276 Å), and is 7.2 Å thick, with its lowest 50% of atoms held. It has narrow (0001) terraces, between steps of both close-packed sorts. In rev-vdW-DF2's tests of this slab with Cl, CO and an adatom, a finer k-mesh than the energies' moved an energy of adsorption by up to 0.01 eV (0.6%), a wider cell (where the site was the same) by 0.01 eV (0.6%), and more held layers by 0.13 eV (7.0%), where the percentages are of those energies' mean size.", "method": "Plane-wave PAW DFT in our DFT code. rev-vdW-DF2 made the structures and vibrations, from starts that learned potentials proposed, and r²SCAN+rVV10, optB88-vdW and RPBE are single points on those structures. optB88-vdW is close kin to rev-vdW-DF2, so their agreement shows little, and RPBE has no dispersion, so it binds large fragments too weakly. A star marks what is adsorbed. Each fragment is alone in its cell on a clean face, where a film that grows is crowded and rough. Energies are electronic, with no zero-point energy unless they say so. The slab is Ru80, with its lowest 40 atoms held, in a cell of 1.35 nm² by 25 Å, with a dipole correction. Its k-mesh is 2×2 shifted for structures and 3×3 for energies, which are extrapolated from a Gaussian smearing of 0.2 eV. Each energy had a search for lower electronic states. rev-vdW-DF2's also tested for a magnet, and the other methods have spin only where it found one. Wavenumbers are with the slab held still, so by the reduced mass the stretch of a bond to one of its atoms is too low, by up to about half where that atom is much the lighter. Reactants and products are each at their lowest found, and apart, from runs that aren't among those timed here. Atoms count as bonded within 1.22 times the sum of their covalent radii plus 0.1 Å, and hollows of different stacking aren't told apart.", "search": "The learned potential PET-MAD began 18 scans and 40 guesses with the bonds half made, and refined the lowest, which it also tried at 24 other places. Another learned potential climbed from 32 copies of the lowest tops. DFT tried 4 of the lowest paths, and a lower one may exist. Moves between sites and conformers are taken to be faster than the step. One calculator jumped between all these structures, which is the likely cause of any warning on its trajectory's energy.", "known_errors": ["Against 15 barriers of small molecules on Ru, Rh, Ir and NiAl, derived from measurements (three are those of functionals that match molecular beams, one of them RPBE), the mean absolute error was 0.41 eV (46% of the mean size) in rev-vdW-DF2, 0.50 (55%) in r²SCAN+rVV10, 0.35 (39%) in optB88-vdW and 0.16 (18%) in RPBE. On average rev-vdW-DF2 put the 7 from the gas 0.56 eV (77%) too low, the 5 splittings on the surface 0.29 eV (31%) too low and the 3 recombinations 0.28 eV (22%) too high. In rev-vdW-DF2, 29 differences between them of over 0.2 eV (0.87 on average) were 58% off, and 86% had the right sign. So rev-vdW-DF2 missed our pass mark (0.2 eV and 25%, with differences under 50% off and 85% right in sign). RPBE met it. Trends between faces are barely tested. No measured case had a halogen, a precursor or a large ligand, or was on Mo or a silicide.", "A random 162 steps were searched again on PET-MAD alone, about three times as hard and from another seed. In rev-vdW-DF2 its top was over 0.1 eV lower (about 14% of a typical barrier) in 24, and that much higher in 11. Only 10 of the lower ones were converged saddles that lead to the products, and those were at most 0.5 eV lower.", "As a test of the program alone, VASP made r²SCAN+rVV10 single points on the same structures for 1099 steps of smaller fragments without spin. Its barriers differed from our DFT code's by a mean 0.004 eV (0.6% of their mean size), and by at most 0.03."], "outcome": "The top is a saddle that was converged on DFT's forces, with a negative curvature along its mode. DFT relaxations from its two sides gave the structures before and after it. Those could stop at 0.05 eV/Å, so either may be a shelf and no true minimum.", "top_above_the_reactants_eV": {"rev-vdW-DF2": 0.34, "r²SCAN+rVV10": 0.39, "optB88-vdW": 0.35, "RPBE": 0.21, "range": "0.18 eV, 56% of their mean size (0.05 eV without RPBE)"}, "reaction_energy_eV": {"rev-vdW-DF2": -1.32, "r²SCAN+rVV10": -1.38, "optB88-vdW": -1.29, "RPBE": -1.57, "range": "0.28 eV, 20% of their mean size (0.09 eV without RPBE)", "signs": "agree"}, "rates": {"about": "By transition-state theory, at kT/h over the highest in free energy of the top and the two sides, with no tunnelling, diffusion or count of equivalent paths. Where two fragments meet, a constant is per site, and is to be multiplied by both coverages. The adsorbate's atoms vibrate harmonically on a rigid slab, with imaginary modes and those under 50 cm⁻¹ raised to that, which understates the entropy of what is loosely bound.", "°C": [200, 300, 400], "forward": {"rev-vdW-DF2_zero_point_change_to_the_top_eV": -0.06, "rev-vdW-DF2_prefactor_over_the_top_at_300_°C_per_s": "1.7e+13", "log10_rate_constant_per_s": {"rev-vdW-DF2": [10.1, 10.7, 11.2], "r²SCAN+rVV10": [9.6, 10.3, 10.8], "optB88-vdW": [10.1, 10.7, 11.1], "RPBE": [11.6, 11.9, 12.2], "range": [2.0, 1.6, 1.4], "range_without_RPBE": [0.5, 0.4, 0.4]}}, "backward": {"rev-vdW-DF2_zero_point_change_to_the_top_eV": 0.0, "rev-vdW-DF2_prefactor_over_the_top_at_300_°C_per_s": "2.5e+12", "log10_rate_constant_per_s": {"rev-vdW-DF2": [-5.3, -2.2, 0.0], "r²SCAN+rVV10": [-6.5, -3.2, -0.8], "optB88-vdW": [-5.1, -2.0, 0.1], "RPBE": [-6.5, -3.2, -0.9], "range": [1.4, 1.2, 1.0], "range_without_RPBE": [1.4, 1.2, 0.9]}}}, "in_rev-vdW-DF2": {"apart": {"cyclo[CH(O)CH2CH2CHCHCH]*": "O to 3 Ru; C to 1 Ru (×2); C to 2 Ru", "chd*": "C to 1 Ru (×4)", "O*": "O to 2 Ru"}, "along_the_path": {"before": {"eV_against_the_top_on_the_structures_mesh": -0.22, "parting_O1–C2_Å": 1.49, "bonded": "O to 3 Ru; C to 1 Ru (×3)"}, "top": {"eV_against_the_top_on_the_structures_mesh": 0.0, "parting_O1–C2_Å": 1.86, "bonded": "O to 3 Ru; C to 1 Ru (×3)"}, "after": {"eV_against_the_top_on_the_structures_mesh": -1.27, "parting_O1–C2_Å": 2.7, "bonded": "O to 3 Ru; C to 1 Ru (×3); C to 2 Ru"}}, "at_the_top": {"bonds_to_the_slab_Å": {"O1–Ru(s)": [2.08, 2.11, 2.12], "C4–Ru(s)": [2.17], "C6–Ru(s)": [2.25], "C8–Ru(s)": [2.21]}, "own_bonds_Å": {"C2–C4": 1.45, "C4–C6": 1.46, "C6–C8": 1.42, "C8–C10": 1.52, "C2–C13": 1.5, "C10–C13": 1.53}, "bader_charge_e": -0.8, "bader_charges_e": {"O1": -0.87, "C2": 0.14, "C4": -0.13, "C6": -0.12, "C8": -0.12, "C10": 0.04, "C13": 0.05}, "work_function_eV": {"clean": 4.87, "with_it": 4.14}, "d_band_centre_of_the_bonded_atoms_when_clean_eV": -1.38, "largest_move_of_a_slab_atom_Å": 0.08, "wavenumbers_cm-1": "410i 66 113 136 194 224 289 321 344 407 418 499 537 560 687 734 796 815 838 878 899 938 957 1043 1061 1095 1117 1145 1198 1246 1295 1332 1349 1362 1372 1395 1424 2583 2891 2964 2976 3031 3039 3050 3053", "structure_Å": "O1 0.00 0.00 0.99; C2 -0.46 -1.05 2.45; H3 -0.79 -0.17 3.02; C4 -1.49 -1.94 1.96; H5 -2.53 -1.62 2.08; C6 -1.23 -3.38 1.92; H7 -2.09 -4.03 2.11; C8 0.09 -3.90 1.99; H9 0.22 -4.91 2.41; C10 1.25 -2.94 2.18; H11 1.72 -2.63 1.21; H12 2.07 -3.43 2.72; C13 0.84 -1.65 2.91; H14 1.64 -0.90 2.87; H15 0.68 -1.89 3.99; Ru(s) 1.03 0.08 -0.86; Ru(s) -0.96 -1.52 -0.11; Ru(s) -1.24 1.26 -0.10; Ru(s) -0.61 -4.15 -0.10"}}, "run_times": ["a search for a fragment's poses with the learned potential PET-MAD (95 atoms): 607 s on 16 vCPUs (AMD EPYC).", "a search for a step's saddles with the learned potential PET-MAD (95 atoms): 953 s on 16 vCPUs (AMD EPYC).", "rev-vdW-DF2 search for a saddle and its ends in our DFT code, with the learned potential PET-MAD choosing the steps, 2 runs (95 atoms): 529 to 2,916 s each on 16 vCPUs (AMD EPYC, Intel Xeon).", "rev-vdW-DF2 relaxation of a slab in our DFT code (80 atoms): 45 s on 16 vCPUs (AMD EPYC).", "rev-vdW-DF2 single point on a slab in our DFT code, with a search for lower electronic states, 3 runs (80 to 95 atoms): 31 to 646 s each on 16 vCPUs (AMD EPYC, Intel Xeon).", "r²SCAN+rVV10 single point on a slab in our DFT code, with a search for lower electronic states, 2 runs (80 to 95 atoms): 170 to 424 s each on 16 vCPUs (AMD EPYC, Intel Xeon).", "optB88-vdW single point on a slab in our DFT code, with a search for lower electronic states, 2 runs (80 to 95 atoms): 45 to 78 s each on 16 vCPUs (AMD EPYC).", "RPBE single point on a slab in our DFT code, with a search for lower electronic states, 2 runs (80 to 95 atoms): 39 to 129 s each on 16 vCPUs (AMD EPYC, Intel Xeon).", "searches for saddles and their ends with a learned potential, and not DFT (95 atoms): 16 s on one shared H100.", "rev-vdW-DF2 force constants of an adsorbate by finite differences in our DFT code, 3 runs (95 atoms): 789 to 1,219 s each on 16 vCPUs (Intel Xeon)."]}